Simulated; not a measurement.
{"formula": "K2MgCr2O8·2H2O", "space_group": "P-1", "property": "band gap under pressure", "method": {"name": "r²SCAN, from cells of slightly less and more volume with the shape and atoms relaxed, at 0 K", "program": "dft", "known_error": "In our tests of r²SCAN on nine mostly stiff crystals without moments, the gap's dE/d ln V was on average 1.0 eV from the measured one and its dE/dP 7 meV per GPa, though a soft crystal's error per GPa can be many times that."}, "notes": ["The remaining notes are on the crystal's structure and ground state.", "In a chromate or an alkali metal's vanadate, the gap in r²SCAN can be too wide, as four were by 15 to 23% in our tests."], "caution": "Some of these results are doubtful; see the notes after them.", "structure": {"cell": {"a": 5.648, "b": 6.416, "c": 7.514, "alpha": 110.78, "beta": 95.21, "gamma": 109.91}, "sites": [["K", "2i", 0.3413, 0.7039, 0.2399], ["Mg", "1a", 0, 0, 0], ["Cr", "2i", 0.3304, 0.6608, 0.7643], ["O", "2i", 0.0462, 0.9867, 0.2695], ["O", "2i", 0.1166, 0.7104, 0.893], ["O", "2i", 0.228, 0.366, 0.6302], ["O", "2i", 0.3652, 0.8064, 0.6268], ["O", "2i", 0.3889, 0.2511, 0.0832], ["H", "2i", 0.0741, 0.1404, 0.6994], ["H", "2i", 0.1108, 0.1375, 0.3896]], "relaxed_in": "r²SCAN", "starting_structure": "a measured one from the Crystallography Open Database"}, "values": {"gap_slope_with_pressure_meV_per_GPa": 12.0, "gap_slope_with_log_volume_eV": -0.48, "least_direct_gap_slope_with_log_volume_eV": -0.42, "hydrostatic_bulk_modulus_GPa": 39.8}, "ground_state": {"method": "r²SCAN", "program": "dft", "energy_above_hull_meV_per_atom": 0, "band_gap_eV": 3.15, "magnetic_order": "none"}, "notes_on_the_results": {"notes": ["With 2% less and more volume (steps of 0.02 in ln V), and the shape and atoms relaxed, the pressure changes by +0.83 and −0.77 GPa, which is a bulk modulus of 39.8 GPa. Each 1% of volume changes a by 0.24%, b by 0.38% and c by 0.54%, and the angles too.", "The r²SCAN gap changes by +10 meV when squeezed and by −9 meV when stretched, so dE/d ln V is −0.48 eV and dE/dP is 12.0 meV per GPa.", "The least direct gap changes by +8 meV when squeezed and by −8 meV when stretched, so its dE/d ln V is −0.42 eV and its dE/dP is 10.6 meV per GPa.", "A slope of under 1 eV in the volume is within the method's error, so even its sign is unsure."]}, "run_times": {"this_property": ["r²SCAN relaxation in a fixed cell, 11 runs (19 atoms, 210 k-points): from 19 s (2 steps) to 51 s (5 steps) on 16 vCPUs (AMD EPYC), summing to 6.1 min.", "r²SCAN single point with band energies, 3 runs (19 atoms, 48 k-points, bands at 98 k-points): 8 to 11 s each on 16 vCPUs (AMD EPYC), summing to 29 s.", "Together these used 1.8 vCPU-hours."]}}